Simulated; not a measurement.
{"step": "cyclo[C(CF3)CHC(CF3)OSiHO]* → SiHOC(CF3)(CHC(CF3)(O))*", "face": "Ir(111)", "about": "Part of a network of reactions for the thermal atomic layer deposition of Ir on itself. The slab was cut from the crystal at rev-vdW-DF2's lattice (a = 3.859 Å), and is 11.1 Å thick, with its lowest 67% of atoms held. In rev-vdW-DF2's tests of this slab with Cl, CO and an adatom, a finer k-mesh than the energies' moved an energy of adsorption by up to 0.02 eV (1.0%), a wider cell (where the site was the same) by 0.05 eV (2.3%), and more held layers by 0.06 eV (2.9%), where the percentages are of those energies' mean size.", "method": "Plane-wave PAW DFT in our DFT code. rev-vdW-DF2 made the structures and vibrations, from starts that learned potentials proposed, and r²SCAN+rVV10, optB88-vdW and RPBE are single points on those structures. optB88-vdW is close kin to rev-vdW-DF2, so their agreement shows little, and RPBE has no dispersion, so it binds large fragments too weakly. A star marks what is adsorbed. Each fragment is alone in its cell on a clean face, where a film that grows is crowded and rough. Energies are electronic, with no zero-point energy unless they say so. The slab is Ir150, with its lowest 100 atoms held, in a cell of 1.61 nm² by 30 Å, with a dipole correction. Its k-mesh is 2×2 shifted for structures and 3×3 shifted for energies, which are extrapolated from a Gaussian smearing of 0.2 eV. Each energy had a search for lower electronic states. rev-vdW-DF2's also tested for a magnet, and the other methods have spin only where it found one. Wavenumbers are with the slab held still, so by the reduced mass the stretch of a bond to one of its atoms is too low, by up to about half where that atom is much the lighter. Reactants and products are each at their lowest found, and apart, from runs that aren't among those timed here. Atoms count as bonded within 1.22 times the sum of their covalent radii plus 0.1 Å, and hollows of different stacking aren't told apart.", "search": "The learned potential PET-MAD began 18 scans and 40 guesses with the bonds half made, and refined the lowest, which it also tried at 24 other places. Another learned potential climbed from 32 copies of the lowest tops. DFT tried 3 of the lowest paths, and a lower one may exist. Moves between sites and conformers are taken to be faster than the step. One calculator jumped between all these structures, which is the likely cause of any warning on its trajectory's energy.", "known_errors": ["Against 15 barriers of small molecules on Ru, Rh, Ir and NiAl, derived from measurements (three are those of functionals that match molecular beams, one of them RPBE), the mean absolute error was 0.41 eV (46% of the mean size) in rev-vdW-DF2, 0.50 (55%) in r²SCAN+rVV10, 0.35 (39%) in optB88-vdW and 0.16 (18%) in RPBE. On average rev-vdW-DF2 put the 7 from the gas 0.56 eV (77%) too low, the 5 splittings on the surface 0.29 eV (31%) too low and the 3 recombinations 0.28 eV (22%) too high. In rev-vdW-DF2, 29 differences between them of over 0.2 eV (0.87 on average) were 58% off, and 86% had the right sign. So rev-vdW-DF2 missed our pass mark (0.2 eV and 25%, with differences under 50% off and 85% right in sign). RPBE met it. Trends between faces are barely tested. No measured case had a halogen, a precursor or a large ligand, or was on Mo or a silicide.", "A random 162 steps were searched again on PET-MAD alone, about three times as hard and from another seed. In rev-vdW-DF2 its top was over 0.1 eV lower (about 14% of a typical barrier) in 24, and that much higher in 11. Only 10 of the lower ones were converged saddles that lead to the products, and those were at most 0.5 eV lower.", "As a test of the program alone, VASP made r²SCAN+rVV10 single points on the same structures for 1099 steps of smaller fragments without spin. Its barriers differed from our DFT code's by a mean 0.004 eV (0.6% of their mean size), and by at most 0.03."], "outcome": "The top is a saddle that was converged on DFT's forces, with a negative curvature along its mode. DFT relaxations from its two sides gave the structures before and after it. Those could stop at 0.05 eV/Å, so either may be a shelf and no true minimum.", "top_above_the_reactants_eV": {"rev-vdW-DF2": 0.73, "r²SCAN+rVV10": 0.74, "optB88-vdW": 0.79, "RPBE": 0.79, "range": "0.06 eV, 8% of their mean size (0.06 eV without RPBE)"}, "reaction_energy_eV": {"rev-vdW-DF2": 0.48, "r²SCAN+rVV10": 0.49, "optB88-vdW": 0.57, "RPBE": 0.67, "range": "0.19 eV, 34% of their mean size (0.09 eV without RPBE)", "signs": "agree"}, "rates": {"about": "By transition-state theory, at kT/h over the highest in free energy of the top and the two sides, with no tunnelling, diffusion or count of equivalent paths. Where two fragments meet, a constant is per site, and is to be multiplied by both coverages. The adsorbate's atoms vibrate harmonically on a rigid slab, with imaginary modes and those under 50 cm⁻¹ raised to that, which understates the entropy of what is loosely bound.", "°C": [200, 300, 400], "forward": {"rev-vdW-DF2_zero_point_change_to_the_top_eV": -0.04, "rev-vdW-DF2_prefactor_over_the_top_at_300_°C_per_s": "4.1e+12", "log10_rate_constant_per_s": {"rev-vdW-DF2": [5.2, 6.6, 7.5], "r²SCAN+rVV10": [5.1, 6.4, 7.4], "optB88-vdW": [4.5, 5.9, 7.0], "RPBE": [4.6, 6.0, 7.0], "range": [0.7, 0.7, 0.5], "range_without_RPBE": [0.7, 0.7, 0.5]}}, "backward": {"rev-vdW-DF2_zero_point_change_to_the_top_eV": 0.02, "rev-vdW-DF2_prefactor_over_the_top_at_300_°C_per_s": "6.7e+12", "log10_rate_constant_per_s": {"rev-vdW-DF2": [10.0, 10.5, 10.9], "r²SCAN+rVV10": [9.8, 10.4, 10.8], "optB88-vdW": [10.1, 10.6, 11.0], "RPBE": [11.3, 11.6, 11.8], "range": [1.5, 1.2, 1.0], "range_without_RPBE": [0.3, 0.2, 0.2]}}}, "in_rev-vdW-DF2": {"apart": {"cyclo[C(CF3)CHC(CF3)OSiHO]*": "C to 1 Ir (×3); Si to 1 Ir", "SiHOC(CF3)(CHC(CF3)(O))*": "O to 1 Ir; C to 1 Ir (×3); Si to 3 Ir"}, "along_the_path": {"before": {"eV_against_the_top_on_the_structures_mesh": -0.33, "parting_Si14–O16_Å": 1.82, "bonded": "C to 1 Ir (×3); Si to 2 Ir; O to 1 Ir"}, "top": {"eV_against_the_top_on_the_structures_mesh": 0.0, "parting_Si14–O16_Å": 2.45, "bonded": "C to 1 Ir (×3); Si to 2 Ir; O to 1 Ir"}, "after": {"eV_against_the_top_on_the_structures_mesh": -0.1, "parting_Si14–O16_Å": 3.04, "bonded": "C to 1 Ir (×3); Si to 3 Ir; O to 2 Ir"}}, "at_the_top": {"bonds_to_the_slab_Å": {"C5–Ir(s)": [2.18], "C6–Ir(s)": [2.2], "C8–Ir(s)": [2.14], "Si14–Ir(s)": [2.32, 2.44], "O16–Ir(s)": [2.14]}, "own_bonds_Å": {"F1–C2": 1.35, "C2–F3": 1.35, "C2–F4": 1.35, "C2–C5": 1.54, "C5–C6": 1.44, "C6–C8": 1.51, "C8–C9": 1.54, "C9–F10": 1.36, "C9–F11": 1.35, "C9–F12": 1.35, "C8–O13": 1.41, "O13–Si14": 1.66, "Si14–H15": 1.48, "C5–O16": 1.36}, "bader_charge_e": 0.16, "bader_charges_e": {"F1": -0.64, "C2": 1.77, "F3": -0.64, "F4": -0.61, "C5": 0.53, "C6": -0.08, "C8": 0.43, "C9": 1.74, "F10": -0.65, "F11": -0.61, "F12": -0.64, "O13": -1.28, "Si14": 2.31, "O16": -0.98}, "work_function_eV": {"clean": 5.75, "with_it": 5.86}, "d_band_centre_of_the_bonded_atoms_when_clean_eV": -2.13, "largest_move_of_a_slab_atom_Å": 0.25, "wavenumbers_cm-1": "40i 45 59 63 71 80 104 148 177 187 209 228 258 283 307 326 346 384 409 454 458 487 514 541 555 570 608 653 679 707 742 778 822 854 900 973 997 1069 1080 1085 1104 1118 1176 1213 1234 1369 2185 3056", "structure_Å": "F1 0.00 0.00 3.19; C2 -1.35 -0.08 3.20; F3 -1.70 -1.35 2.95; F4 -1.77 0.22 4.46; C5 -2.00 0.92 2.23; C6 -1.46 2.25 2.23; H7 -0.48 2.37 2.70; C8 -2.35 3.47 2.25; C9 -1.73 4.58 3.12; F10 -0.44 4.85 2.78; F11 -1.70 4.18 4.41; F12 -2.43 5.73 3.06; O13 -3.59 3.22 2.89; Si14 -4.84 2.59 2.00; H15 -5.75 2.03 3.04; O16 -3.33 0.65 2.10; Ir(s) -1.19 1.32 0.24; Ir(s) -2.54 3.76 0.14; Ir(s) -5.34 3.74 0.05; Ir(s) -3.95 1.27 0.15"}}, "run_times": ["a search for a fragment's poses with the learned potential PET-MAD (166 atoms): 1,426 s on 16 vCPUs (Intel Xeon).", "a search for a step's saddles with the learned potential PET-MAD (166 atoms): 6,989 s on 16 vCPUs (Intel Xeon).", "rev-vdW-DF2 search for a saddle and its ends in our DFT code, with the learned potential PET-MAD choosing the steps (166 atoms): 8,430 s on 16 vCPUs (Intel Xeon).", "rev-vdW-DF2 relaxation of a slab in our DFT code (150 atoms): 177 s on 16 vCPUs (AMD EPYC).", "a run of our DFT code that needed more memory, 2 runs (150 to 166 atoms): 260 to 593 s each on 16 vCPUs (AMD EPYC, Intel Xeon).", "rev-vdW-DF2 single point on a slab in our DFT code, with a search for lower electronic states, 2 runs (150 to 166 atoms): 962 to 1,003 s each on 32 vCPUs (AMD EPYC).", "r²SCAN+rVV10 single point on a slab in our DFT code, with a search for lower electronic states, 2 runs (150 to 166 atoms): 475 to 1,460 s each on 16 vCPUs (AMD EPYC, Intel Xeon).", "optB88-vdW single point on a slab in our DFT code, with a search for lower electronic states, 2 runs (150 to 166 atoms): 189 to 331 s each on 16 vCPUs (AMD EPYC).", "RPBE single point on a slab in our DFT code, with a search for lower electronic states, 2 runs (150 to 166 atoms): 123 to 176 s each on 16 vCPUs (AMD EPYC).", "rev-vdW-DF2 single point on a slab in our DFT code, with a search for lower electronic states (150 atoms): 111 s on 16 vCPUs (AMD EPYC).", "searches for saddles and their ends with a learned potential, and not DFT (166 atoms): 26 s on one shared H100.", "rev-vdW-DF2 force constants of an adsorbate by finite differences in our DFT code, 3 runs (166 atoms): 2,737 to 5,601 s each on 16 vCPUs (AMD EPYC, Intel Xeon)."]}